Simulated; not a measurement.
{"formula": "Ni9Al2Sb", "space_group": "P4/mmm", "property": "Bader charges", "method": {"name": "r²SCAN, with Bader's analysis of the density", "program": "our DFT code", "known_error": "In our tests on over 100 crystals, our DFT code's and VASP's mean charges of an element differed by 0.01 e in the median, and by about 0.3 e at most, in perchlorates, where our DFT code's match a calculation with all the electrons."}, "notes": ["Sites are numbered by element in the order of the structure's list, and are given only where an element's atoms differ by 0.05 e or more.", "A Bader charge is not an oxidation state: in a salt it's usually smaller, and in an alloy it also counts how the atoms share the space.", "Our own script averages the atoms' charges, and gives any maximum of the density on a bond between two like atoms of a non-metal or metalloid to those atoms.", "Electrons between the atoms, as in an electride, count as an atom's unless the density has a maximum there.", "The values leave out spin–orbit coupling."], "caution": "The crystal's structure or ground state is in some doubt; see the notes after the results.", "structure": {"cell": {"a": 3.589, "c": 10.705}, "sites": [["Ni", "1a", 0, 0, 0], ["Ni", "2e", 0, 0.5, 0.5], ["Ni", "2g", 0, 0, 0.3376], ["Ni", "4i", 0, 0.5, 0.1772], ["Al", "2h", 0.5, 0.5, 0.3404], ["Sb", "1c", 0.5, 0.5, 0]], "relaxed_in": "r²SCAN", "starting_structure": "a calculated one from the Alexandria database"}, "values": {"mean_charges_e": {"Ni": -0.49, "Al": 2.02, "Sb": 0.37}, "charges_of_unlike_sites_e": {"Ni1": -0.17, "Ni2": -0.73, "Ni3": -0.56, "Ni4": -0.41}, "mean_basin_volumes_Å3": {"Ni": 12.4, "Al": 5.2, "Sb": 15.6}}, "ground_state": {"method": "r²SCAN", "program": "our DFT code", "energy_above_hull_meV_per_atom": 7, "magnetic_order": "antiferromagnetic", "kind_of_order_is_decided_in_this_method": false}, "notes_on_the_results": {"notes": ["The remaining notes are on the crystal's structure and ground state.", "The magnetic order is undecided, since the lowest states are too close to rank with confidence. DFT often gives a metal weak moments that the real one lacks, so this one's may not be real."]}, "run_times": {"this_property": ["Our DFT code, r²SCAN single point with Bader charges (24 atoms, 392 k-points, spin-polarised): 73 s on 16 vCPUs (AMD EPYC)."]}}